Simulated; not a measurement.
{"formula": "Cs", "space_group": "Im-3m", "property": "relaxed structure and ground state", "method": {"name": "r²SCAN+rVV10", "program": "dft", "in_general": "The crystal is relaxed with density functional theory in a plane-wave PAW code, using r²SCAN+rVV10, with spin. That is r²SCAN, a meta-GGA functional, with the nonlocal rVV10 term for dispersion forces. DFT starts from a learned potential's guess (PET-MAD or PET-OMat) where that lies near the starting structure, and from the starting structure too where the guess goes far. A few collinear magnetic orders are tried wherever a moment survives, and the relaxation keeps the starting symmetry unless such an order lowers it. All this is at 0 K, for perfectly ordered crystals, without zero-point energy, spin–orbit coupling or a Hubbard U."}, "values": {"volume_Å3_per_atom": 117.1, "density_g_per_cm3": 1.88, "formation_energy_eV_per_atom": -0.001, "cohesive_energy_eV_per_atom": 0.78, "band_gap_eV": 0.0, "magnetic_order": "none"}, "structure": {"cell": {"a": 6.164}, "sites": [["Cs", "2a", 0, 0, 0]], "relaxed_in": "r²SCAN+rVV10", "starting_structure": "a measured one from the Crystallography Open Database", "before_relaxation": {"space_group": "Im-3m", "cell": {"a": 6.067}, "sites": [["Cs", "2a", 0, 0, 0]]}}, "measured": ["Measured at 78 K: a = 6.067 Å (Barrett, Acta Crystallographica, 1956; COD 9011011). The relaxed volume is 4.9% larger."], "notes_on_the_results": {"notes": ["Relaxed Cs: space group Im-3m, 1 atom in the primitive cell, 117.10 Å³ per atom, 1.88 g/cm³", "Neighbours: Cs has 8 Cs at 5.34 Å [cube].", "Formation energy: −0.001 eV per atom, from bcc Cs (space group Im-3m).", "Magnetism: no moments. Weak ones appear on a coarse mesh of k-points, but not on the finest.", "Band gap (r²SCAN+rVV10): none, so it is a metal. The density of states at the Fermi level, averaged over about 0.1 eV, is 1.20 per eV per atom."]}, "run_times": {"this_calculation": ["r²SCAN+rVV10 single point, 3 runs (1 atom): from 4 s (5×5×5 k-mesh, spin-polarised) to 12 s (8×8×8 k-mesh, spin-polarised, light settings) on 4 vCPUs, summing to 23 s.", "r²SCAN+rVV10 relaxation, 4 runs (1 atom): from 8 s (13×13×13 k-mesh, 4 steps) to 45 s (13×13×13 k-mesh, spin-polarised, 4 steps) on 4 vCPUs, summing to 78 s.", "r²SCAN+rVV10 single point with band energies (1 atom, 8×8×8 k-mesh, bands at 72 k-points): 5 s on 4 vCPUs (AMD EPYC).", "Together these used 7.1 vCPU-minutes."]}}